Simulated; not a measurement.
{"formula": "WO2Cl2", "space_group": "Pmc2_1", "property": "point defect", "of": {"defect": "interstitial Cl"}, "method": {"name": "r²SCAN+rVV10 supercell at one k-point, searched from several starting structures in PBEsol, corrected for its size, and set against HSE06's band edges", "program": "VASP 6.6.1, with our DFT code for the band edges and the permittivity, and pydefect 0.10.1 for the correction"}, "notes": ["Charges from +3 to −1 were calculated, in a supercell of 50 atoms whose images lie 10.9 Å apart. There, at one mean-value k-point, away from Γ, VASP relaxed 24 defect structures with PBEsol, and then, with r²SCAN+rVV10, the best at each charge that the defect held. A relaxation stops, often at its first step in the second functional, once it is predicted to gain under 4 meV more in the first or 8 meV in the second, and that gain is counted. One that runs out of steps may have up to 50 meV left. The size correction (after Kumagai and Oba) uses a static permittivity of 3.9 to 8.9 by axis.", "Each charge's spin was chosen at a k-point that splits degenerate levels, and in PBEsol unless another came close there, so a higher one may be the true one. Only its likeliest places were calculated, so a lower one may have been missed. Only the nearest neighbours are listed, so longer bonds may be left out. In such a compound of W, HSE06's gap may be too wide as well as too narrow, and the levels' depths err with it. The edges' error also passes into the formation energies of charged states, and of those with a shallow or localised carrier.", "The remaining notes are on the crystal's structure and ground state.", "The gap in r²SCAN+rVV10 is typically 20 to 30% too narrow, by our tests."], "caution": "Some of these results are doubtful; see the notes after them.", "structure": {"cell": {"a": 7.978, "b": 3.865, "c": 7.623}, "sites": [["W", "2a", 0, 0.0554, 0], ["O", "2a", 0, 0.0071, 0.2308], ["O", "2a", 0, 0.4925, 0.483], ["Cl", "4c", 0.2838, 0.0165, 0.4664]], "relaxed_in": "r²SCAN+rVV10", "starting_structure": "a calculated one from the Materials Project"}, "values": {"host_band_gap_eV": 3.2, "stable_charges": [1, 0, -1], "further_charges_may_be_stable": true, "transition_levels": [{"charges": "+1/0", "above_valence_band_eV": 2.04, "below_conduction_band_eV": 1.15}, {"charges": "0/-1", "above_valence_band_eV": 2.89, "below_conduction_band_eV": 0.31}], "formation_energy_with_fermi_level_at_valence_band_top_eV": {"+1": 0.02, "0": 2.07, "-1": 4.96}, "formation_energy_with_fermi_level_in_mid_gap_eV": 1.62, "growth_for_these_energies": {"chemical_potentials_from_elements_at_0_K_eV": {"Cl": -1.09}, "in_equilibrium_with": ["solid WOCl₄ from the Materials Project", "solid W₁₇O₄₇ from the Materials Project"]}, "unpaired_electrons": {"+1": 0, "0": 1, "-1": 0}, "capture_of_a_carrier": {"charge_before": -1, "captures": "hole", "zero_phonon_line_eV": 2.89, "relaxation_energy_eV": 0.38, "mean_phonon_energy_meV": 32, "huang_rhys_factor": null, "classical_barrier_to_nonradiative_capture_eV": 4.15, "emission_peak_if_radiative_eV": 2.51, "emission_width_at_300_K_eV": 0.35}}, "ground_state": {"method": "r²SCAN+rVV10", "program": "our DFT code", "energy_above_hull_meV_per_atom": 17, "magnetic_order": "none"}, "notes_on_the_results": {"notes": ["Aligned by the mean electrostatic potential, HSE06's valence-band top lies 0.54 eV below r²SCAN+rVV10's, and its conduction-band bottom 0.24 eV above r²SCAN+rVV10's, whose gap is 2.41 eV with the supercell's settings. These values leave out spin–orbit coupling, which narrows the ground state's gap by 0.07 eV. Unless it is said below, a deep level stays put while those edges move, so its depth changes by that edge's shift.", "At a charge of −1, it has 8 Cl at 3.16 to 3.36 Å. At a charge of 0, with one unpaired electron and 71% of the atoms' spin on one Cl, it has 1 Cl at 2.62 Å. At a charge of +1, it has 1 Cl at 2.03 Å. At a charge of +3, it has 1 Cl at 2.00 Å, and 2 Cl atoms have moved 0.8 Å away from it.", "By these energies the crystal can't form from Cl₂ and O₂ at 1000 K and 1 bar (−1.20 eV for Cl and −1.10 eV for O), so the growth that needs the least of those gases is taken, whether or not it is the best. From its element at 0 K, whatever else that would form, it costs 1.09 eV less.", "At a charge of −1 the defect can capture a hole from the valence-band top, which frees 2.89 eV. The atoms then move, by 5.4 amu^½ Å in mass-weighted distance, and give 0.38 eV to phonons, so the emission peaks at 2.51 eV. Of that relaxation, 0.18 eV is the correction for the cell's size, mostly for the ions' polarisation beyond it. The motion and its forces are only those within the cell. By the forces that set off that motion, the phonons' mean energy is 32 meV, and so the Huang–Rhys factor is 12. That makes the band 0.26 eV wide at half its height in the cold, and 0.35 eV at 300 K. The two states' parabolas cross 4.2 eV up, which is the classical barrier to capture without light. Any error in HSE06's gap passes into these energies. Stiff modes rule the phonons' mean energy, and far softer ones the atoms' motion, so that Huang–Rhys factor can't be trusted. The hole is taken from its band's edge, though by this method it first traps itself in this crystal, by 0.69 eV, which would lower the zero-phonon line by as much. In our tests in GaN, this method's emission peaks were 0.15 to 0.9 eV too low.", "The search stops at a charge of +3, though the defect has more electrons to lose. So a level may be missing, and the formation energy too high where the Fermi level is low.", "At a charge of +3, but for the move of the valence-band top to HSE06's, holes are bound hardly more deeply than in the perfect crystal, if at all, and may lie on the host. So that charge isn't counted. Whether a charge more positive than +1 is stable isn't known, since that turns on an energy that this method can't give.", "These numbers aren't settled, and are only for information. With the Fermi level at the valence-band top, the formation energy came out at −0.82 eV at a charge of +3 and −0.23 eV at +2. Counted from the valence-band top, the runs put the level (+3/+1) at 0.42 eV.", "The supercell's shape and volume were held, and the strain around this Cl reaches its images, so the formation energies may be too high or too low.", "The remaining notes are on the crystal's structure and ground state.", "The crystal lies 17 meV per atom above another structure of this formula, one from our own calculations in space group Cc."], "on_the_method": {"known_error": "This sort of defect wasn't checked systematically, but donors' levels deeper than 0.1 eV were 0.4 eV from measured ones on average, and anion vacancies' 0.6 eV; formation energies were 0.5 eV off for Schottky and Frenkel pairs, nearly all in halides, and a like calculation of neutral oxygen vacancies was 0.8 eV off."}}, "run_times": {"this_property": ["Our DFT code, r²SCAN single point, 2 runs (10 atoms): 11 s (40 k-points) and 18 s (160 k-points) on 4 vCPUs (AMD EPYC).", "Our DFT code, r²SCAN single point with band energies, 2 runs (10 atoms, 40 k-points): 12 s (bands at 20 k-points) and 24 s (bands at 69 k-points) on 4 vCPUs (AMD EPYC).", "Our DFT code, HSE06 single point with band energies (10 atoms, 54 k-points, bands at 4 k-points): 63 s on 16 vCPUs (AMD EPYC).", "Our DFT code, r²SCAN single point with band energies (10 atoms, 108 k-points, bands at 4 k-points): 10 s on 4 vCPUs (AMD EPYC).", "Our DFT code, r²SCAN DFPT Γ-point phonons, permittivity and Born charges with their ground state (10 atoms, 72 k-points, further k-points of its own for the field's response): 33 s on 16 vCPUs (AMD EPYC).", "pydefect, finite-size charge corrections, 27 runs: 2 to 3 s each on 4 vCPUs (AMD EPYC), summing to 68 s.", "Its runs, timed or not, include those on the perfect crystal, and any on an element, but not those behind its hull of competing phases."]}}